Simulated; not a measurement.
{"formula": "LaHfNi2", "space_group": "P4/mmm", "property": "Bader charges", "method": {"name": "r²SCAN, with Bader's analysis of the density", "program": "our DFT code", "known_error": "In our tests on over 100 crystals, our DFT code's and VASP's mean charges of an element differed by 0.01 e in the median, and by about 0.3 e at most, in perchlorates, where our DFT code's match a calculation with all the electrons."}, "notes": ["A Bader charge is not an oxidation state: in a salt it's usually smaller, and in an alloy it also counts how the atoms share the space.", "Our own script averages the atoms' charges, and gives any maximum of the density on a bond between two like atoms of a non-metal or metalloid to those atoms.", "Electrons between the atoms, as in an electride, count as an atom's unless the density has a maximum there.", "The values leave out spin–orbit coupling."], "structure": {"cell": {"a": 3.236, "c": 7.113}, "sites": [["La", "1a", 0, 0, 0], ["Hf", "1b", 0, 0, 0.5], ["Ni", "2h", 0.5, 0.5, 0.31]], "relaxed_in": "r²SCAN", "starting_structure": "a calculated one from the Alexandria database"}, "values": {"mean_charges_e": {"La": 1.05, "Hf": 1.46, "Ni": -1.25}, "mean_basin_volumes_Å3": {"La": 22.4, "Hf": 14.1, "Ni": 19.0}}, "ground_state": {"method": "r²SCAN", "program": "our DFT code", "energy_above_hull_meV_per_atom": 85, "magnetic_order": "none"}, "run_times": {"this_property": ["Our DFT code, r²SCAN single point with Bader charges (4 atoms, 2,890 k-points): 23 s on 4 vCPUs (AMD EPYC)."]}}